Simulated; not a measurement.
{"formula": "HgZn2S3", "space_group": "Fdd2", "property": "band gap under pressure", "method": {"name": "r²SCAN, from cells of slightly less and more volume with the shape and atoms relaxed, at 0 K", "program": "dft", "known_error": "In our tests of r²SCAN on nine mostly stiff crystals without moments, the gap's dE/d ln V was on average 1.0 eV from the measured one and its dE/dP 7 meV per GPa, though a soft crystal's error per GPa can be many times that."}, "notes": ["The slopes leave out spin–orbit coupling, which can change them.", "The remaining notes are on the crystal's structure and ground state.", "The gap in r²SCAN is typically 20 to 30% too narrow, by our tests."], "structure": {"cell": {"a": 7.88, "b": 23.652, "c": 11.056}, "sites": [["Hg", "16b", 0.0033, 0.1707, 0], ["Zn", "8a", 0, 0, 0.4993], ["Zn", "8a", 0, 0, 0.9994], ["Zn", "16b", 0.0003, 0.165, 0.4996], ["S", "16b", 0.0012, 0.2584, 0.1338], ["S", "16b", 0.0161, 0.4207, 0.6224], ["S", "16b", 0.0174, 0.0824, 0.617]], "relaxed_in": "r²SCAN", "starting_structure": "a calculated one from the Alexandria database"}, "values": {"gap_slope_with_pressure_meV_per_GPa": 41.5, "gap_slope_with_log_volume_eV": -2.95, "least_direct_gap_slope_with_log_volume_eV": -2.95, "hydrostatic_bulk_modulus_GPa": 71.1}, "ground_state": {"method": "r²SCAN", "program": "dft", "energy_above_hull_meV_per_atom": 21, "band_gap_eV": 1.46, "band_gap_with_spin_orbit_eV": 1.45, "magnetic_order": "none"}, "notes_on_the_results": {"notes": ["With 2% less and more volume (steps of 0.02 in ln V), and the shape and atoms relaxed, the pressure changes by +1.48 and −1.36 GPa, which is a bulk modulus of 71.1 GPa. Each 1% of volume changes a by 0.33%, b by 0.33% and c by 0.34%.", "The r²SCAN gap changes by +59 meV when squeezed and by −59 meV when stretched, so dE/d ln V is −2.95 eV and dE/dP is 41.5 meV per GPa.", "The gap stays direct, so the least direct gap has nearly the same slope."]}, "run_times": {"this_property": ["r²SCAN relaxation in a fixed cell, 6 runs (24 atoms, 96 k-points): from 23 s (1 step) to 52 s (5 steps) on 16 vCPUs (AMD EPYC), summing to 4.1 min.", "r²SCAN single point with band energies, 3 runs (24 atoms, 25 k-points, bands at 22 k-points): 11 to 17 s each on 16 vCPUs (AMD EPYC), summing to 44 s.", "Together these used 78 vCPU-minutes."]}}